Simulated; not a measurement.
{"series": "Capture at the levels of Mo_Ga in zinc-blende GaAs", "what_changes": "the charge", "about": "These values are gathered from the members' own records, and the series may have further members that aren't given here. A pair of members is compared in the methods that have both. The methods disagree on it if two put it in opposite orders, each by more than any stated margin, and it's otherwise too close to tell if one is within that margin. Signs are counted likewise. A percentage is null where the mean size is within the margin. Agreement between methods doesn't show that they're right.", "quantities": [{"quantity": "the level above the valence band, in eV", "methods_and_checks": ["DFT, in supercells of 120 to 224 sites, with the screened hybrid HSE06, r²SCAN with 1/ε∞ of exact exchange (DD-r²SCAN), the middle-range hybrid HISS and plain r²SCAN. Each has its own band edges and its own curves, along the line between the two charges' minima. A small v is a vacancy. HSE06's levels passed their lab check, missing 55 measured ones, mostly in Si, Ge and GaN, by 0.13 eV on average (10% of the gap), while HISS's and r²SCAN's failed it. HSE06's differences within a host missed by 0.14 eV, nearly their own mean size, its only three in oxides were about 0.4 eV too shallow, and no gate oxide or silicon nitride was checked."], "members": [{"member": "(+1/0)", "note": "Its own record has further notes.", "HSE06": 0.79, "DD-r²SCAN": 0.88, "HISS": 0.91, "r²SCAN": 0.69}, {"member": "(0/-1)", "note": "Its own record has further notes. It's outside the gap in r²SCAN.", "HSE06": 1.24, "DD-r²SCAN": 1.25, "HISS": 1.46, "r²SCAN": 1.01}], "agreement": {"margin": 0.03, "all methods": {"on_each_member's_sign": {"agree": 2, "disagree": 0}, "on_each_pair's_order": {"disagree": 0}}, "DD-r²SCAN against HSE06": {"on_each_member's_sign": {"agree": 2, "disagree": 0}, "on_each_pair's_order": {"disagree": 0}, "mean_difference": 0.05, "mean_absolute_difference_as_percent_of_the_mean_size": 4.9, "mean_absolute_difference_in_changes_between_members_as_percent_of_their_mean_size": 17.8}, "HISS against HSE06": {"on_each_member's_sign": {"agree": 2, "disagree": 0}, "on_each_pair's_order": {"disagree": 0}, "mean_difference": 0.17, "mean_absolute_difference_as_percent_of_the_mean_size": 16.7, "mean_absolute_difference_in_changes_between_members_as_percent_of_their_mean_size": 22.2}, "r²SCAN against HSE06": {"on_each_member's_sign": {"agree": 2, "disagree": 0}, "on_each_pair's_order": {"disagree": 0}, "mean_difference": -0.165, "mean_absolute_difference_as_percent_of_the_mean_size": 16.3, "mean_absolute_difference_in_changes_between_members_as_percent_of_their_mean_size": 28.9}}}, {"quantity": "the mean of the two charges' relaxation energies, in eV", "methods_and_checks": ["DFT, in supercells of 120 to 224 sites, with the screened hybrid HSE06, r²SCAN with 1/ε∞ of exact exchange (DD-r²SCAN), the middle-range hybrid HISS and plain r²SCAN. Each has its own band edges and its own curves, along the line between the two charges' minima. A small v is a vacancy. These missed their lab check: 20 in HSE06, mostly in GaN, were too large by 0.17 eV on average (53% of their mean), as an offset and not a factor, though changes within a host were good to 28%."], "members": [{"member": "(+1/0)", "note": "Its own record has further notes."}, {"member": "(0/-1)", "note": "Its own record has further notes."}]}, {"quantity": "the classical barrier to capturing an electron, in eV, where the level is in the gap and the curves give one under 2.5", "methods_and_checks": ["DFT, in supercells of 120 to 224 sites, with the screened hybrid HSE06, r²SCAN with 1/ε∞ of exact exchange (DD-r²SCAN), the middle-range hybrid HISS and plain r²SCAN. Each has its own band edges and its own curves, along the line between the two charges' minima. A small v is a vacancy. These missed their lab check: half of 16 in HSE06 were 0.12 to 2.3 eV where the measured activation energy is under 0.09, so a high one doesn't show that the real capture is slow."], "members": [{"member": "(+1/0)", "note": "Its own record has further notes."}, {"member": "(0/-1)", "note": "Its own record has further notes.", "HSE06": 0.01, "DD-r²SCAN": 0.0}]}]}